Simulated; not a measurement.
{"formula": "K2RuW3O12", "space_group": "R-3m", "property": "effective masses", "method": {"name": "r²SCAN without spin–orbit coupling or phonons, as the bare bands' conductivity masses, averaged over each edge's carriers at 300 K", "program": "The DFT code and BoltzTraP2 26.3.1", "known_error": "We have no test on magnets or on bands as narrow as its holes', whose masses depend strongly on the functional, and whose real carriers often hop as small polarons."}, "notes": ["A carrier's mass is the harmonic mean over directions.", "The distance to the next band is the least at one k-point, among the states within 0.1 eV of the edge.", "The masses are averaged over magnetic domains.", "Spin–orbit coupling on its heavy atoms can change the masses markedly.", "The moments are held in their order, which a real crystal may have lost at 300 K. Another order, even of nearly the same energy, can halve or double a heavy mass.", "The remaining notes are on the crystal's structure and ground state.", "The magnetic orders were compared without spin–orbit coupling, which is strong on Ru, and can change which is lowest.", "r²SCAN can choose the wrong magnetic order, or give one to a crystal that really has none."], "caution": "Some of these results are doubtful; see the notes after them.", "values": {"electron_mass_mₑ": 1.9, "electron_masses_by_direction_mₑ": {"in the ab plane": 2.7, "along c": 1.1}, "electron_density_of_states_mass_mₑ": 2.7, "effective_density_of_conduction_states_at_300_K_per_cm3": 1.1e+20, "distance_to_the_next_conduction_band_of_its_spin_eV": 0.0, "hole_mass_mₑ": 4.0, "hole_masses_by_direction_mₑ": {"in the ab plane": 5.3, "along c": 2.6}, "hole_density_of_states_mass_mₑ": 3.0, "effective_density_of_valence_states_at_300_K_per_cm3": 1.3e+20, "distance_to_the_next_valence_band_of_its_spin_eV": 0.59}, "structure": {"cell": {"a": 7.274, "c": 17.646}, "sites": [["K", "6c", 0, 0, 0.3512], ["Ru", "3a", 0, 0, 0], ["W", "9d", 0.5, 0, 0.5], ["O", "18h", 0.1226, 0.8774, 0.1892], ["O", "18h", 0.1262, 0.8738, 0.9353]], "relaxed_in": "r²SCAN", "starting_structure": "a calculated one from the Alexandria database"}, "ground_state": {"method": "r²SCAN", "program": "dft", "energy_above_hull_meV_per_atom": 68, "magnetic_order": "antiferromagnetic", "kind_of_order_is_decided_in_this_method": false}, "notes_on_the_results": {"notes": ["The gap of these bands, 0.21 eV, is well under HSE06's, 1.49, but HSE06 can overstate the gaps of such compounds, so either may be the nearer.", "The real crystal may be a metal, without these band edges.", "The magnetic cell is twice as large as the crystal's primitive cell. That folds the bands, so the next band can be the same one, brought from another wavevector.", "The remaining notes are on the crystal's structure and ground state.", "The magnetic order is undecided, since the lowest states are too close to rank with confidence.", "A distortion to a lower symmetry shifts atoms by up to 0.05 Å, which is averaged out in the structure that is given.", "Without a U, the gap in r²SCAN of a compound with moments on an open d shell can be several times too narrow."]}, "run_times": {"this_property": ["r²SCAN single point with band energies, 5 runs (36 atoms, 75 k-points, spin-polarised): from 73 s (bands at 34 k-points) to 4.3 min (bands at 320 k-points) on 16 vCPUs (Intel Xeon), summing to 14 min.", "BoltzTraP2, band interpolation and Boltzmann transport (36 atoms, 10 bands, 462 irreducible k-points): 5 s on 4 vCPUs (AMD EPYC).", "Together these used 3.7 vCPU-hours."]}}